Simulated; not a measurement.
{"formula": "Ba2VO4", "space_group": "Pnma", "property": "effective masses", "method": {"name": "r²SCAN+U without spin–orbit coupling or phonons, as the bare bands' conductivity masses, averaged over each edge's carriers at 300 K", "program": "The DFT code and BoltzTraP2 26.3.1"}, "notes": ["A carrier's mass is the harmonic mean over directions.", "The distance to the next band is the least at one k-point, among the states within 0.1 eV of the edge.", "A density-of-states mass is that of one band with both spins which would hold as many carriers.", "The moments are held in their order, which a real crystal may have lost at 300 K. Another order, even of nearly the same energy, can halve or double a heavy mass.", "These masses can depend strongly on the U, and with the same U two codes differed by a quarter in one of our tests. Real carriers in such a crystal may hop as small polarons, which are left out.", "Coordinates of k are in the reciprocal axes of the conventional cell.", "The remaining notes are on the crystal's structure and ground state.", "r²SCAN+U can choose the wrong magnetic order, or give one to a crystal that really has none.", "A U can give moments to a compound with one d electron that really has none, as it does the metal SrVO₃, and VO₂, whose ions really pair."], "caution": "Some of these results are doubtful; see the notes after them.", "values": {"electron_mass_mₑ": 4.0, "electron_masses_by_direction_mₑ": {"along a": 1.7, "along c": 12, "along b": 14}, "electron_density_of_states_mass_mₑ": 4.6, "effective_density_of_conduction_states_at_300_K_per_cm3": 2.5e+20, "conduction_bottom_at": "near k = (0, 0.2, 0)", "distance_to_the_next_conduction_band_of_its_spin_eV": 0.0, "distance_to_the_conduction_bottom_of_the_other_spin_eV": 0.59, "hole_mass_mₑ": 17, "hole_masses_by_direction_mₑ": {"along a": 15, "along b": 17, "along c": 21}, "hole_density_of_states_mass_mₑ": 14, "effective_density_of_valence_states_at_300_K_per_cm3": 1.3e+21, "valence_top_at": "near k = (0.49, 0.33, 0)", "distance_to_the_next_valence_band_of_its_spin_eV": 0.0, "distance_to_the_valence_top_of_the_other_spin_eV": "over 3"}, "structure": {"cell": {"a": 7.691, "b": 5.982, "c": 10.444}, "sites": [["Ba", "4c", 0.0007, 0.25, 0.1958], ["Ba", "4c", 0.152, 0.25, 0.5735], ["V", "4c", 0.2175, 0.25, 0.9209], ["O", "4c", 0.3225, 0.25, 0.0767], ["O", "4c", 0.4867, 0.25, 0.589], ["O", "8d", 0.2033, 0.0031, 0.3539]], "relaxed_in": "r²SCAN+U (U = 1 eV on V)", "starting_structure": "a guess, made by putting other elements into another crystal's structure, and relaxing or resizing it with learned potentials"}, "ground_state": {"method": "r²SCAN+U", "program": "dft", "energy_above_hull_meV_per_atom": 6, "magnetic_order": "ferromagnetic", "kind_of_order_is_decided_in_this_method": false}, "notes_on_the_results": {"notes": ["Holes, whose edge lies at a point near k = (0.49, 0.33, 0): 15.1 mₑ along a, 16.8 along b and 21.0 along c, with a harmonic mean of 17.3. Their density-of-states mass, that of one band with both spins which would hold as many carriers as all their valleys do, is 14.0 mₑ. Two bands of one spin meet at the edge. The other spin's edge lies about 3.16 eV lower.", "HSE06 puts the conduction bottom at Γ, so the electrons' masses may differ from these.", "The gap of these bands, 0.98 eV, is well under HSE06's, 2.51, but HSE06 can overstate the gaps of such compounds, so either may be the nearer.", "The remaining notes are on the crystal's structure and ground state.", "The crystal lies 6 meV per atom above another structure of this formula, one from the Materials Project in space group P2_1/c.", "The lowest calculated mixture of competing phases rests on the fitted energy of V, with which that metal's compounds are usually off by 0.1 eV for each of its atoms, and seldom by over 0.3. Alloys and other metal-rich compounds of V are left out in r²SCAN+U, and one of them might lower the mixture.", "The magnetic order is undecided, since the lowest states are too close to rank with confidence.", "The gap depends on the order: in r²SCAN+U and on the same k-points, another state, with opposed spins and no net moment, has a gap that is 0.12 eV wider."], "on_the_method": {"known_error": "We have no test on magnets or on bands as narrow as its electrons' and holes', whose masses depend strongly on the functional and the U, and whose real carriers often hop as small polarons."}}, "run_times": {"this_property": ["r²SCAN+U single point with band energies, 6 runs (28 atoms, 80 k-points, spin-polarised): from 26 s (bands at 1 k-point) to 2.1 min (bands at 320 k-points) on 16 vCPUs (AMD EPYC), summing to 8.4 min.", "BoltzTraP2, band interpolation and Boltzmann transport (28 atoms, 8 bands, 423 irreducible k-points): 6 s on 4 vCPUs (AMD EPYC).", "Together these used 2.3 vCPU-hours."]}}